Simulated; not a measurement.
{"formula": "LaCrRuO6", "space_group": "P-1", "property": "altermagnetism and spin splitting", "method": {"name": "r²SCAN+U (U = 1 eV on Cr)", "program": "dft", "known_error": "Its classing of a given order agreed with a second analysis for all 137 antiferromagnets in our tests, so it is as sure as the calculated order and structure."}, "notes": ["These values belong to the calculated collinear order, which may well not be the real one, and another order would have others.", "In the calculated order, spins are opposed in half of the Cr–Ru pairs at 2.92 Å and in all at 2.98 Å. The real crystal's pattern can be another.", "The remaining notes are on the crystal's structure and ground state.", "r²SCAN+U can choose the wrong magnetic order, or give one to a crystal that really has none.", "With a U, an order of the d orbitals can distort a crystal far more than it really does."], "caution": "The crystal's structure or ground state is in some doubt; see the notes after the results.", "structure": {"cell": {"a": 5.066, "b": 5.084, "c": 10.365, "alpha": 90.19, "beta": 90.73, "gamma": 119.14}, "sites": [["La", "1a", 0, 0, 0], ["La", "1b", 0, 0, 0.5], ["Cr", "2i", 0.3308, 0.6723, 0.2507], ["Ru", "2i", 0.3314, 0.6711, 0.7502], ["O", "2i", 0.0062, 0.3729, 0.3544], ["O", "2i", 0.0085, 0.6226, 0.147], ["O", "2i", 0.3673, 0.3684, 0.65], ["O", "2i", 0.3704, 0.3721, 0.1491], ["O", "2i", 0.3726, 0.0033, 0.8556], ["O", "2i", 0.3779, 0.9903, 0.3533]], "relaxed_in": "r²SCAN+U (U = 1 eV on Cr)", "starting_structure": "a calculated one from the Open Quantum Materials Database"}, "values": {"is_altermagnet": false, "largest_spin_moment_within_a_sphere_μB": 1.7}, "ground_state": {"method": "r²SCAN+U", "program": "dft", "energy_above_hull_meV_per_atom": 31, "magnetic_order": "antiferromagnetic", "kind_of_order_is_decided_in_this_method": false}, "notes_on_the_results": {"notes": ["It isn't an altermagnet, since a translation takes one spin's atoms to the other's, which makes the two spins' bands the same at every k-point. None of the orders that were searched is one.", "The remaining notes are on the crystal's structure and ground state.", "The crystal's structure is within 0.1 Å of space group C2/c.", "The crystal's relaxation began in space group P-31c with 18 atoms in the primitive cell, and didn't keep that symmetry.", "The magnetic order is undecided, since the states that were compared may fill their orbitals differently.", "The crystal has moments on Ru, which has no U, and in our tests on such compounds the gap in r²SCAN+U was typically a third of HSE06's.", "The ground state leaves out spin–orbit coupling, which is strong on Ru, and can change or remove the moments, and with them the order and any gap."]}}